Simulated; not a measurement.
{"formula": "YbIrIn5", "space_group": "P4/mmm", "property": "relaxed structure and formation energy", "method": {"name": "r²SCAN", "program": "dft", "known_error": "On alloys and other crystals with few anions or none in our tests, it missed measured formation enthalpies by 0.05 eV per atom and volumes by 1.5% on average."}, "notes": ["A learned potential took the relaxation's first steps, and DFT finished it. No distortion of lower symmetry was looked for, except any that an order of spins or orbitals brings, so the crystal may be unstable against one.", "The values with spin–orbit coupling rest on a further run, with no atom moved. All the others leave it out.", "The hull is built from a list of measured and predicted phases of these elements, in the same method. Most of those were relaxed by a learned potential and then loosely by DFT, which in a few left the potential's cell as it was.", "In our tests the cohesive energies of 22 transition metals missed by 0.4 eV per atom on average, and a compound carries its elements' errors in proportion.", "The states at the Fermi level are averaged over about 0.1 eV.", "A label such as In1 counts that element's sites, in the structure's order.", "The formation energy is relative to fcc Yb, fcc Ir and tetragonal In.", "Our list of phases has no other structure of this formula, so none was compared.", "r²SCAN binds trivalent Yb too weakly, by about 0.6 eV for each Yb atom beyond its usual error, and divalent YbCl₂ by 0.4, in our tests against measurement. It also puts Yb's filled 4f levels too high, which narrows the gap of a compound of divalent Yb or closes it."], "structure": {"cell": {"a": 4.635, "c": 7.448}, "sites": [["Yb", "1a", 0, 0, 0], ["Ir", "1b", 0, 0, 0.5], ["In", "1c", 0.5, 0.5, 0], ["In", "4i", 0, 0.5, 0.2996]], "relaxed_in": "r²SCAN", "before_relaxation": {"source": "a measured one from the Crystallography Open Database", "space_group": "P4/mmm", "cell": {"a": 4.62, "c": 7.402}, "sites": [["Yb", "1a", 0, 0, 0], ["Ir", "1b", 0, 0, 0.5], ["In", "1c", 0.5, 0.5, 0], ["In", "4i", 0, 0.5, 0.2997]]}}, "values": {"formation_energy_eV_per_atom": -0.461, "energy_above_hull_meV_per_atom": 0, "cohesive_energy_eV_per_atom": 3.48, "band_gap_eV": 0.0, "states_at_fermi_level_per_eV_per_atom": 0.37, "unenhanced_sommerfeld_coefficient_mJ_per_K2_per_mol_of_atoms": 0.88, "density_g_per_cm3": 9.75, "volume_Å3_per_atom": 22.86, "magnetic_order": "none", "formation_energy_with_spin_orbit_eV_per_atom": -0.46, "band_gap_with_spin_orbit_eV": 0.0, "states_at_fermi_level_with_spin_orbit_per_eV_per_atom": 0.49, "dimensions_of_bonding": 3, "is_polar": false, "nearest_neighbours_Å": {"Ir–In": 2.76, "In–In": 2.98, "Yb–In": 3.22}, "neighbours": {"Yb": "12 In (8 at 3.22 and 4 at 3.28 Å)", "Ir": "8 In at 2.76 Å [cube]", "In1": "8 In at 3.22 Å and 4 Yb at 3.28 Å [cuboctahedron]", "In2": "2 Ir at 2.76 Å, 7 In (1 at 2.98, 2 at 3.22 and 4 at 3.28 Å) and 2 Yb at 3.22 Å"}, "shortest_distances_of_other_pairs_Å": {"Yb–Ir": 3.72}, "lowest_mixture_of_other_formulas": [{"formula": "Yb2IrIn8", "space_group": "P4/mmm", "share_of_atoms": 0.673, "formation_energy_eV_per_atom": -0.468, "structure_is_from": "the Materials Project"}, {"formula": "IrIn3", "space_group": "Pnma", "share_of_atoms": 0.245, "formation_energy_eV_per_atom": -0.269, "structure_is_from": "the Materials Project"}, {"formula": "YbIrIn2", "space_group": "Cmcm", "share_of_atoms": 0.082, "formation_energy_eV_per_atom": -0.61, "structure_is_by_analogy": true}], "energy_above_that_mixture_meV_per_atom": -29}, "measured": ["Measured at an unlisted temperature: a = 4.620 Å and c = 7.402 Å (Zeitschrift für Naturforschung B 58, 805, 2003; COD 7222791). The relaxed volume is 1.3% larger. In the measured cell, the relaxed fractional coordinates put every atom within 0.01 Å of its measured place.", "Measured: volume 22.57 Å³/atom (diffraction)."], "notes_on_the_results": {"notes": ["The relaxed crystal is itself among the listed phases, one from the Materials Project, and the Materials Project or the COD lists a sample in its space group.", "No lower state came from starting with parallel or opposed spins."]}, "run_times": {"relaxation_and_ground_state": ["r²SCAN single point, 10 runs: from 9 s (7 atoms, 192 k-points, light settings) to 1.9 min (14 atoms, 128 k-points, spin-polarised, light settings) on 4 vCPUs, summing to 9.0 min.", "r²SCAN relaxation (7 atoms, 216 k-points, 5 steps): 50 s on 4 vCPUs (AMD EPYC).", "r²SCAN single point with band energies (7 atoms, 294 k-points, bands at 138 k-points): 28 s on 4 vCPUs (AMD EPYC).", "r²SCAN single point with density of states (7 atoms, 128 k-points, 1,024-point k-mesh for the density of states): 18 s on 4 vCPUs (AMD EPYC).", "r²SCAN+SOC single point with density of states (7 atoms, 128 k-points, 1,024-point k-mesh for the density of states): 60 s on 16 vCPUs (AMD EPYC).", "Together these used 58 vCPU-minutes."]}}